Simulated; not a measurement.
{"formula": "NiSiF6", "space_group": "P-31c", "property": "altermagnetism and spin splitting", "method": {"name": "r²SCAN+U (U = 2.4 eV on Ni)", "program": "dft", "known_error": "Its classing of a given order agreed with a second analysis for all 137 antiferromagnets in our tests, so it is as sure as the calculated order and structure."}, "notes": ["These values belong to the calculated collinear order, which may well not be the real one, and another order would have others.", "The remaining notes are on the crystal's structure and ground state.", "In our tests on five chlorides and bromides, the gap in r²SCAN with a U was up to 1.5 eV too narrow. We have tested no fluoride, whose gap may be several eV too narrow.", "r²SCAN+U can choose the wrong magnetic order, or give one to a crystal that really has none."], "caution": "The crystal's structure or ground state is in some doubt; see the notes after the results.", "structure": {"cell": {"a": 4.681, "c": 8.726}, "sites": [["Ni", "2c", "1/3", "2/3", 0.25], ["Si", "2b", 0, 0, 0], ["F", "12i", 0.0107, 0.3009, 0.1121]], "relaxed_in": "r²SCAN+U (U = 2.4 eV on Ni)", "starting_structure": "a calculated one from the Alexandria database"}, "values": {"is_altermagnet": false, "largest_spin_moment_within_a_sphere_μB": 1.78}, "ground_state": {"method": "r²SCAN+U", "program": "dft", "energy_above_hull_meV_per_atom": 20, "magnetic_order": "antiferromagnetic", "kind_of_order_is_decided_in_this_method": false}, "notes_on_the_results": {"notes": ["In the calculated order, spins are parallel out to 4.68 Å, and opposed in all of the Ni–Ni pairs at 5.13 Å and in all at 6.95 Å. The real crystal's pattern can be another.", "It isn't an altermagnet, since an inversion takes one spin's atoms to the other's, which makes the two spins' bands the same at every k-point. None of the orders that were searched is one.", "The remaining notes are on the crystal's structure and ground state.", "The crystal lies 20 meV per atom above another structure of this formula, one built by analogy with a form of NiSnF₆, in space group R-3.", "The magnetic order is undecided, since the lowest states are too close to rank with confidence.", "The gap depends on the order: in r²SCAN+U and on the same k-points, another state, with a net moment of 2.0 μB per formula unit, has a gap that is 0.17 eV narrower."]}}